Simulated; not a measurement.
{"formula": "La3Ru2Ga9", "space_group": "Immm", "property": "electric field gradients and quadrupole couplings", "method": {"name": "r²SCAN", "program": "dft", "known_error": "In our tests on 74 crystals, 83 quadrupole couplings of various elements lay typically 10% from the measured ones, and within 25% four times in five, though small ones can be far off."}, "notes": ["The gradients are for atoms at rest. Vzz is the tensor's principal value of largest size. A coupling is the size of eQVzz/h, for the isotope's tabulated quadrupole moment Q (Stone, IAEA, INDC(NDS)-0833, 2021). A site's number counts its element's sites in the structure's order."], "caution": "Some of these results are doubtful; see the notes after them.", "structure": {"cell": {"a": 4.362, "b": 9.558, "c": 12.897}, "sites": [["La", "2a", 0, 0, 0], ["La", "4i", 0, 0, 0.3005], ["Ru", "4h", 0, 0.1777, 0.5], ["Ga", "2d", 0.5, 0, 0.5], ["Ga", "8l", 0, 0.282, 0.1265], ["Ga", "8l", 0, 0.3583, 0.3485]], "relaxed_in": "r²SCAN", "starting_structure": "a calculated one from the Alexandria database"}, "values": {"sites": {"La1": {"Vzz_1e21_V_per_m2": -2.95, "asymmetry": 0.67, "isotope": "139La", "quadrupole_coupling_size_MHz": 14.7, "highest_NQR_line_MHz": 3.0}, "La2": {"Vzz_1e21_V_per_m2": -9.34, "asymmetry": 0.65, "isotope": "139La", "quadrupole_coupling_size_MHz": 46.5, "highest_NQR_line_MHz": 9.53}, "Ru": {"Vzz_1e21_V_per_m2": -2.15, "asymmetry": 0.09, "isotope": "101Ru", "quadrupole_coupling_size_MHz": 23.9, "highest_NQR_line_MHz": 7.16}, "Ga1": {"Vzz_1e21_V_per_m2": -8.25, "asymmetry": 0.41, "Vzz_axis": "along a", "isotope": "69Ga", "quadrupole_coupling_size_MHz": 34.1, "highest_NQR_line_MHz": 17.5}, "Ga2": {"Vzz_1e21_V_per_m2": -4.15, "asymmetry": 0.93, "Vzz_axis": "along a", "isotope": "69Ga", "quadrupole_coupling_size_MHz": 17.2, "highest_NQR_line_MHz": 9.74}, "Ga3": {"Vzz_1e21_V_per_m2": 4.98, "asymmetry": 0.73, "Vzz_axis": "at 71° to its shortest bond (to Ga)", "isotope": "69Ga", "quadrupole_coupling_size_MHz": 20.6, "highest_NQR_line_MHz": 11.2}}}, "ground_state": {"method": "r²SCAN", "program": "dft", "energy_above_hull_meV_per_atom": 63, "magnetic_order": "none"}, "notes_on_the_results": {"notes": ["By Löwdin's projections, Ga1's p orbital along the axis of Vzz holds 0.86 electrons, and the two across it 0.66 each on average; Ga2's p orbital along the axis of Vzz holds 0.77 electrons, and the two across it 0.70 each on average; Ga3's p orbital along the axis of Vzz holds 0.67 electrons, and the two across it 0.74 each on average. These counts move charge from anions to cations, so they compare only between sites with like neighbours, and to about 0.03 electron. In our tests an imbalance of under 0.2 electron followed the gradient poorly.", "At La1, La2 and Ru, a coarser mesh of k-points may change the gradient by up to a quarter, or by 0.04 × 10²¹ V/m² where it is small.", "Where the asymmetry is near 1, Vzz's sign and axis say little."]}, "run_times": {"this_property": ["r²SCAN single point with electric field gradients, 2 runs (14 atoms): 12 s (324 k-points) and 23 s (675 k-points) on 16 vCPUs (AMD EPYC).", "r²SCAN single point (14 atoms, 324 k-points): 18 s on 16 vCPUs (AMD EPYC).", "Together these used 14 vCPU-minutes."]}}